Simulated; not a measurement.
{"formula": "Li2BeGeS4", "space_group": "I-4", "property": "relaxed structure and formation energy", "method": {"name": "r²SCAN", "program": "dft", "known_error": "On compounds other than oxides and halides in our tests, it missed measured formation enthalpies by 0.06 eV per atom and volumes by 1.6% on average. Its competing phases and elements may have used any of our builds. Put on one zero, their energies agreed within 0.13 meV per atom in nine of ten, but about one magnetic run in fifty ended in another state."}, "notes": ["A learned potential took the relaxation's first steps, and DFT finished it. No distortion of lower symmetry was looked for, except any that an order of spins or orbitals brings, so the crystal may be unstable against one.", "The hull is built from a list of measured and predicted phases of these elements, in the same method. Most of those were relaxed by a learned potential and then loosely by DFT, which in a few left the potential's cell as it was.", "A label such as Li1 counts that element's sites, in the structure's order.", "The formation energy is relative to bcc Li, hcp Be, diamond Ge and orthorhombic S₈.", "Our list of phases has no other structure of this formula, so none was compared.", "The gap in r²SCAN is typically 20 to 30% too narrow, by our tests."], "values": {"formation_energy_eV_per_atom": -1.09, "energy_above_hull_meV_per_atom": 0, "cohesive_energy_eV_per_atom": 3.92, "band_gap_eV": 3.17, "gap_is_direct": false, "least_direct_gap_eV": 3.62, "density_g_per_cm3": 2.53, "volume_Å3_per_atom": 18.37, "magnetic_order": "none", "dimensions_of_bonding": 3, "is_polar": false, "nearest_neighbours_Å": {"Be–S": 2.12, "Ge–S": 2.23, "Li–S": 2.42}, "neighbours": {"Li1": "4 S at 2.42 Å [LiS₄ tetrahedron, angles 103 to 123°]", "Li2": "4 S at 2.44 Å [LiS₄ tetrahedron, angles 106 to 117°]", "Be": "4 S at 2.12 Å [BeS₄ tetrahedron, angles 107 to 114°]", "Ge": "4 S at 2.23 Å [GeS₄ tetrahedron]", "S": "1 Be at 2.12 Å, 1 Ge at 2.23 Å and 2 Li at 2.42 and 2.44 Å"}, "shortest_distances_of_other_pairs_Å": {"Li–Li": 3.67, "Li–Be": 3.67, "Li–Ge": 3.67, "Be–Ge": 3.67}, "lowest_mixture_of_other_formulas": [{"formula": "Li2GeS3", "space_group": "Cmc2_1", "share_of_atoms": 0.75, "formation_energy_eV_per_atom": -1.029, "structure_is_by_analogy": true}, {"formula": "BeS", "space_group": "F-43m", "share_of_atoms": 0.25, "formation_energy_eV_per_atom": -1.222, "structure_is_from": "the Materials Project"}], "energy_above_that_mixture_meV_per_atom": -13}, "structure": {"cell": {"a": 5.516, "c": 9.66}, "sites": [["Li", "2a", 0, 0, 0], ["Li", "2c", 0, 0.5, 0.25], ["Be", "2b", 0, 0, 0.5], ["Ge", "2d", 0, 0.5, 0.75], ["S", "8g", 0.2109, 0.2441, 0.6188]], "relaxed_in": "r²SCAN", "before_relaxation": {"source": "a calculated one from the Alexandria database", "space_group": "I-4", "cell": {"a": 5.555, "c": 9.7}, "sites": [["Li", "2a", 0, 0, 0], ["Li", "2c", 0, 0.5, 0.25], ["Be", "2b", 0, 0, 0.5], ["Ge", "2d", 0, 0.5, 0.75], ["S", "8g", 0.2106, 0.2426, 0.618]]}}, "notes_on_the_results": {"notes": ["Through its 4 S, each Li shares corners with 4 Li (Li–S–Li 98°), 4 Be and 4 Ge. Through its 4 S, Be shares corners with 8 Li and 4 Ge. Through its 4 S, Ge shares corners with 8 Li and 4 Be.", "The relaxed crystal is itself among the listed phases, one from Alexandria.", "No moments survive from a start with parallel spins.", "The band gap is indirect, from Γ to the zone-boundary point k = (0, 0, 1). The least direct gap lies at the zone-boundary point k = (0.5, 0.5, 0). Here k is in the reciprocal axes of the conventional cell."]}, "run_times": {"relaxation_and_ground_state": ["The learned potential PET-MAD, first guess at the structure, which DFT may not use (8 atoms): 11 s on 4 vCPUs (AMD EPYC).", "r²SCAN single point, 2 runs (8 atoms): 8 s (4×4×4 k-mesh, spin-polarised) and 8 s (245 k-points) on 4 vCPUs (Intel Xeon).", "r²SCAN relaxation (8 atoms, 4×4×4 k-mesh, 5 steps): 8 s on 4 vCPUs (Intel Xeon).", "r²SCAN single point with band energies, 2 runs (8 atoms, 4×4×4 k-mesh): 6 s (bands at 11 k-points) and 9 s (bands at 81 k-points) on 4 vCPUs (Intel Xeon).", "Together these used 3.3 vCPU-minutes."]}}